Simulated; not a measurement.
{"formula": "HfMn2Pt9", "space_group": "P4/mmm", "property": "orbital make-up of the electronic states", "method": {"name": "r²SCAN, with Löwdin's projections of the states", "program": "our DFT code", "known_error": "In our tests on 61 crystals, our DFT code and VASP agreed within 0.05 eV on a centre and 1 point on a share nine times in ten, but another choice of orbitals often changes a share by 10 to 60% of itself, and typically moves a centre by 0.1 eV, or by 0.3 for an early metal's d and 0.7 for a metal's p."}, "notes": ["Our DFT code projects the states on free atoms' orbitals, made orthogonal by Löwdin's method, and our own script averages over energy, so counts and shares are approximate.", "A shell's centre is the mean energy of the middle 80% of its filled states, over all its element's atoms, and its marks are the means around their 10% and 90% points. Its count includes its share of the bonds, so a formally empty shell has one too.", "Energies are from the Fermi level, and states are counted down to −12 eV, or −17 for Hf 5d. A shell may have gaps between its marks, so its centre is a mean and needn't be a level. Weight in a distant band can pull a mark far out, and the centre too.", "Densities of states are of both spins, and are converged to about 5%, except beside narrow peaks and in dips. Those at the Fermi level are averaged over about 0.1 eV, so beside a steep edge they take in its tail.", "The rest of the states lies in shells that aren't named, such as most elements' outer s, or in no orbital, as between the atoms. Most metals' empty p shells aren't projected on, so their neighbours' counts and shares take in part of that weight.", "These states are calculated without spin–orbit coupling, which would split Hf 5d and Pt 5d.", "The remaining notes are on the crystal's structure and ground state.", "r²SCAN can give a metal moments that are too large, or that the real one lacks, and can choose the wrong order."], "structure": {"cell": {"a": 3.948, "c": 11.817}, "sites": [["Hf", "1a", 0, 0, 0], ["Mn", "2g", 0, 0, 0.3385], ["Pt", "1c", 0.5, 0.5, 0], ["Pt", "2e", 0, 0.5, 0.5], ["Pt", "2h", 0.5, 0.5, 0.3348], ["Pt", "4i", 0, 0.5, 0.17]], "relaxed_in": "r²SCAN", "starting_structure": "a calculated one from the Alexandria database"}, "values": {"filled_shells": {"Hf 5d": {"electrons_per_atom": 2.9, "centre_eV": -3.91, "lower_mark_eV": -6.5, "upper_mark_eV": -1.0}, "Mn 3d": {"electrons_per_atom": 5.5, "centre_eV": -2.89, "lower_mark_eV": -5.2, "upper_mark_eV": -1.0}, "Pt 5d": {"electrons_per_atom": 9.0, "centre_eV": -3.51, "lower_mark_eV": -5.9, "upper_mark_eV": -1.0}}, "states_at_the_fermi_level_per_eV_per_atom": 0.73, "mean_states_per_eV_per_atom_in_ranges_from_the_fermi_level": {"−1.5 to 0 eV": 0.92, "−0.3 to 0 eV": 0.75, "0 to 0.3 eV": 0.64, "0 to 1.5 eV": 0.25}, "shares_at_the_fermi_level_percent": {"Pt 5d": 78, "Mn 3d": 5, "Hf 5d": 3, "the rest": 13}, "states_at_the_fermi_level_per_eV_per_atom_of_its_element": {"Hf 5d": 0.3, "Mn 3d": 0.23, "Pt 5d": 0.76}}, "ground_state": {"method": "r²SCAN", "program": "our DFT code", "energy_above_hull_meV_per_atom": 8, "magnetic_order": "ferromagnetic"}, "notes_on_the_results": {"notes": ["Within 1.5 eV of the Fermi level the density of states, per eV and atom and averaged over about 0.1 eV, is highest (1.32) at −0.90 eV. Within 1.5 eV of the Fermi level it is lowest (0.078) at +1.15 eV."]}, "run_times": {"this_property": ["Our DFT code, r²SCAN single point with density of states (12 atoms, 243 k-points, 1,734-point k-mesh for the density of states, spin-polarised): 53 s on 16 vCPUs (AMD EPYC)."]}}